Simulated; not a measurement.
{"formula": "Cs2LaGaCl6", "space_group": "Fm-3m", "property": "refractive index and optical absorption", "method": {"name": "r²SCAN+rVV10 by independent particles, moved to HSE06's gap, without excitons, local fields, phonons or spin–orbit coupling", "program": "dft", "known_error": "In our tests on 54 crystals with direct gaps over 1.2 eV, it missed the refractive index measured below the gap by 3% on average, while Abbe numbers were about a quarter too high, and absorption near the edge was often only half the measured."}, "notes": ["r²SCAN+rVV10 misplaces the f levels of La, so the transitions from or to them are unreliable.", "The onsets rest on HSE06's gap, which is too narrow in such halides, and leave out excitons, which lower a real edge and so take back part of that error. In our tests on five, that gap lay from 1.5 eV under the measured edge of absorption to 0.3 above it.", "The remaining notes are on the crystal's structure and ground state.", "The gap of a halide in r²SCAN+rVV10 is typically 25 to 35% too narrow, by our tests."], "caution": "Some of these results are doubtful; see the notes after them.", "structure": {"cell": {"a": 11.206}, "sites": [["Cs", "8c", 0.25, 0.25, 0.25], ["La", "4a", 0, 0, 0], ["Ga", "4b", 0.5, 0.5, 0.5], ["Cl", "24e", 0.2459, 0, 0]], "relaxed_in": "r²SCAN+rVV10", "starting_structure": "a calculated one from the Alexandria database"}, "values": {"refractive_index_at_long_wavelengths": 1.75, "electronic_permittivity": 3.08, "refractive_index_at_589_nm": 1.8, "abbe_number": 25, "onset_of_direct_absorption_at_1_per_μm_eV": 4.33, "onset_above_band_gap_eV": 0.17, "onset_of_direct_absorption_at_10_per_μm_eV": 4.46, "direct_absorption_at_589_nm_per_μm": 0, "efficiency_of_an_ideal_solar_cell_0.5_μm_thick_by_direct_absorption_percent": 0.0}, "ground_state": {"method": "r²SCAN+rVV10", "program": "dft", "energy_above_hull_meV_per_atom": 117, "magnetic_order": "none"}, "notes_on_the_results": {"notes": ["Every transition is moved up by 0.75 eV, which makes the least direct gap 4.16 eV, as in HSE06. That is also its band gap.", "The transition across r²SCAN+rVV10's least direct gap, at L, is forbidden or nearly so: its Kane energy 2|p|²/m is under 0.01 eV. The first transition at that point whose mean Kane energy is 1 eV or more lies 0.40 eV higher.", "Up to 11 eV, the mean ε₂, smoothed by 0.1 eV, has 6 peaks, of which the lowest in energy and the most prominent are 1.4 at 4.6 eV, 2.9 at 5.6 eV, 5.2 at 7.2 eV and 2.8 at 10.2 eV.", "Spin–orbit coupling, which is left out, narrows the band gap by 0.06 eV, and may move the onsets by as much."]}, "run_times": {"this_property": ["HSE06 single point with band energies (10 atoms, 16 k-points, bands at 2 k-points): 13 s on 16 vCPUs (Intel Xeon).", "r²SCAN+rVV10 single point with independent-particle optics (10 atoms, 4×4×4 k-mesh, 115 bands, k·p interpolation between the k-points): 44 s on 4 vCPUs (Intel Xeon).", "r²SCAN+rVV10 single point with independent-particle optics (10 atoms, 4×4×4 k-mesh, 1 k-point for the optics, 37 empty bands): 33 s on 4 vCPUs (Intel Xeon).", "Together these used 8.6 vCPU-minutes."]}}